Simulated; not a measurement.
{"formula": "Ca3Pd4Al4", "space_group": "I-43m", "property": "optical response and colour of a metal", "method": {"name": "r²SCAN", "program": "dft", "known_error": "In our tests on 21 metals, its reflectance near 633 nm missed the measured one by 4 percentage points in the median, but by 19 to 28 in copper, TiN and AuAl₂, and in an earlier test by 38 in VN."}, "notes": ["The spectrum is that of independent particles, without local fields or spin–orbit coupling. The free electrons' damping isn't calculated, but taken as 0.1 eV. The transitions between bands are smeared by 0.1 eV, and their lifetimes, which would smooth peaks and dips, are left out.", "A reflectance is a flat surface's at normal incidence, and the colour is that of its mirror reflection in daylight. They and ε are means over polarisations. The film is free-standing and has that mean ε, and the sunlight is AM1.5G. The sphere is far smaller than the wavelength, and a value for a range is a mean over photon energy. The dip is the lowest clear local minimum from 390 to 750 nm, and its place is only rough.", "The lowest plasmon is taken as the first energy at which ε₁ rises through zero with an ε₂ under 2, or under 5 if that zero is sharp. The strongest peak of energy loss can lie far higher. Over 8 eV ε₁ often grazes zero, so the plasmon can be many eV wide, and another zero could have counted. Its energy hasn't been tested against measurement."], "structure": {"cell": {"a": 7.717}, "sites": [["Ca", "6b", 0, 0.5, 0.5], ["Pd", "8c", 0.1899, 0.1899, 0.1899], ["Al", "8c", 0.3721, 0.3721, 0.3721]], "relaxed_in": "r²SCAN", "starting_structure": "a calculated one from the Alexandria database"}, "values": {"unscreened_plasma_energy_of_free_electrons_eV": 3.68, "lowest_plasmon_eV": 11.3, "interband_onset_eV": null, "reflectance_percent": {"450 nm": 50, "550 nm": 62, "633 nm": 66, "650 nm": 66}, "permittivity_at_633_nm": {"ε1": -11, "ε2": 16}, "dip_in_reflectance": {"wavelength_nm": 410, "reflectance_percent": 44}, "interband_ε2": {"0.5 eV": 75, "0.75 eV": 40, "1 eV": 29, "1.25 eV": 24, "1.5 eV": 18, "2 eV": 15, "3 eV": 7.3, "5 eV": 3.9}, "plasmonic_quality_−ε1/ε2_at_633_nm": 0.68, "colour_CIELAB": {"L*": 83, "a*": -1, "b*": 11, "C*": 11}, "sunlight_absorbed_by_an_opaque_piece_percent": 36, "daylight_through_a_10_nm_film_percent": 35, "absorption_of_a_small_sphere_in_water_um2_per_um3": {"400 to 700 nm": 27, "700 to 1350 nm": 6.0}, "mean_interband_ε2_from_800_to_2500_nm": 33}, "ground_state": {"method": "r²SCAN", "program": "dft", "energy_above_hull_meV_per_atom": 73, "magnetic_order": "none"}, "notes_on_the_results": {"notes": ["With the transitions between bands, the lowest plasmon lies at 11.30 eV, where the mean ε₁ rises through zero and ε₂, with the free electrons' part, is 1.1.", "Up to 8 eV, the mean ε₂ of the transitions between bands has a local peak of 4.6 at 5.8 eV. It is already over 1 at 0.3 eV, the lowest energy that is looked at, so no onset is given. A clear window, in which it stays under 1 just above the plasmon, is looked for only where the plasmon lies under 5 eV.", "The absorption of a small sphere of it in water has no strong, clear peak between 0.5 and 5 eV, but rises to 99 μm² per μm³ by 5 eV. The sphere's plasmon needs ε₁ near −3.5 and a small ε₂.", "The remaining notes are on the crystal's structure and ground state.", "Another structure of this formula, one from Alexandria in space group Immm, lies 27 meV per atom below the crystal."]}, "run_times": {"this_property": ["r²SCAN single point with independent-particle optics (11 atoms, 7×7×7 k-mesh, 160 bands, k·p interpolation between the k-points): 59 s on 4 vCPUs (AMD EPYC)."]}}